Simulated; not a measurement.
{"material": "Er on 3C-SiC(110)", "family": "contacts to silicon carbide", "design": {"semiconductor": "3C-SiC", "face": "(110)", "contact": "Er"}, "name": "Er on 3C-SiC(110)", "semiconductor": "3C-SiC", "semiconductor_face": "(110)", "contact": "Er", "contact_structure": "hcp", "contact_space_group": "P6_3/mmc", "spin": "none, so any magnetic order is left out", "terminating_element": null, "segregated_element": null, "method": "Periodic cells of alternating semiconductor and contact, each with two interfaces and its own orientation of the contact, which takes the strain. The learned potential PET-MAD chose each cell's endings and arrangement. Our DFT code then relaxed all but the semiconductor's middle in r²SCAN (PAW, 480 eV). A barrier joins r²SCAN's Fermi level to the bulk's HSE06 band edges through the electrostatic potential in that middle, with spin–orbit coupling in the valence edge. It and the interface energy are means of the cell's two interfaces. The interface energy is against the bulk semiconductor and the strained contact, whose strain energy is the learned potential's, at the chemical potentials given, which are in the middle of any range that is left free, and against the pure element for any added atoms. That with no reservoir has each cell at the potentials that favour it least, of those that the two crystals allow. A relaxation has settled once its forces are under 0.12 eV/Å and the next step promises under 0.03 eV, or once they are under 0.35 eV/Å and two steps have gained under 0.03 eV.", "check_against_measurements": {"summary": "This method failed its comparison with measurements on such contacts. Against 8 published barriers of cleanly laid or reacted contacts on bare 6H-SiC, it was 0.39 eV off (root mean square), and 0.18 eV too high on average. Seven more, on oxygen-covered 3C-SiC, were 0.71 eV too low. Over all 15, the difference between two contacts was 0.51 eV off, which is worse than the 0.41 eV of predicting none, and had the right sign in only 12 of 23 pairs that differ by 0.2 eV or more. Most compounds, and interface energies, are unchecked. The calculated gaps are 0.11 to 0.14 eV under the measured ones in Hara's thesis (Kyoto University). So these values are this method's, and aren't known to be a real contact's.", "properties": {}}, "known_limit": "Where our DFT code holds a lanthanide's 4f shell in the core, it uses pslibrary's PAW files with an added f projector. That projector was set by agreement with VASP, so a repeat in VASP isn't wholly independent.", "notes": ["the 4f electrons of Er are held in the core, as for a trivalent atom", "every interface is clean and at 0 K; the search lets the outer 3 to 4 Å of each crystal mix, which for a reactive metal can take up most or all of the contact, as that may be only 11 Å thick", "the search is short and can miss the lowest arrangement, and the barriers have no image lowering or band bending", "the k-mesh is shifted to leave out the zone's centre, so states at a band's very edge aren't sampled; a negative barrier means that the Fermi level lies in the band, and its size is rough", "VASP supplied the band edges' small steps from the k-mesh to the true extrema, and the spin–orbit shift", "the learned potential was given Y in place of Er"], "caution": "Some of these results are doubtful; see the notes after them.", "electron_barrier_eV": 0.65, "hole_barrier_eV": 1.57, "hse06_band_gap_eV": 2.22, "interface_energy_J_per_m2": 0.83, "interface_energy_with_no_reservoir_J_per_m2": 0.83, "values_are": "means over the cells", "cells_without_a_result": 0, "barrier_standard_error_eV": 0.23, "barrier_standard_error_is": "from these cells' scatter", "chemical_potentials_against_the_elements_eV": {"Si": -0.36, "C": -0.36, "Er": 0.0}, "cells": [{"contact_face": "(0001)", "contact_strains_percent": [-0.8, -2.8], "area_angstrom2": 53.6, "formula": "C48Er30Si48", "electron_barrier_eV": 0.88, "hole_barrier_eV": 1.34, "interface_energy_J_per_m2": 0.85, "k_mesh": [6, 4, 1], "largest_force_eV_per_angstrom": 0.348, "relaxation_settled": true, "thickest_mixed_layer_angstrom": 0.0, "contact_atoms": 30, "contact_atoms_over_3.6_angstrom_from_the_semiconductors": 20, "structure_from_the_learned_potential": {"lattice_angstrom": [[-6.157, 0.0, 0.0], [-3.079, -8.707, 0.0], [-2.577, -2.131, 36.19]], "species": ["Er", "Er", "Er", "Er", "Er", "Er", "Er", "Er", "Er", "Er", "C", "C", "Si", "Si", "Si", "Si", "C", "C", "Si", "Si", "C", "C", "C", "C", "Si", "Si", "Si", "C", "Si", "C", "Si", "C", "Si", "C", "Si", "C", "Si", "C", "Si", "C", "Si", "C", "Si", "C", "Si", "C", "Si", "C", "Si", "C", "Si", "C", "Si", "C", "Si", "C", "Si", "C", "Si", "C", "Si", "C", "Si", "C", "Si", "C", "Si", "C", "Si", "C", "Si", "C", "Si", "C", "Si", "C", "Si", "C", "Si", "C", "Si", "C", "Si", "C", "Si", "C", "Si", "C", "Si", "C", "Si", "C", "C", "Si", "C", "C", "Si", "Si", "C", "Si", "C", "Si", "Si", "Si", "C", "C", "Er", "Er", "Er", "Er", "Er", "Er", "Er", "Er", "Er", "Er", "Er", "Er", "Er", "Er", "Er", "Er", "Er", "Er", "Er", "Er"], "cartesian_positions_angstrom": [[-2.018, -4.478, -13.709], [-8.156, -8.025, -13.702], [-5.12, -2.805, -13.657], [-2.063, -0.978, -13.649], [-5.147, -6.246, -13.618], [-3.055, -6.247, -10.873], [-3.064, -2.793, -10.749], [-6.16, -1.003, -10.721], [-6.141, -4.374, -10.452], [-6.155, -7.997, -10.4], [-3.08, -1.107, -8.562], [-3.081, -5.362, -8.558], [-4.662, -2.122, -8.415], [-1.495, -2.122, -8.411], [-4.6, -6.46, -8.413], [-7.716, -6.462, -8.408], [-6.157, -1.042, -8.411], [-6.16, -5.477, -8.406], [-3.079, -0.014, -6.995], [-3.079, -4.344, -6.986], [-4.627, -3.278, -6.925], [-4.615, -7.627, -6.925], [-1.531, -3.277, -6.923], [-7.7, -7.628, -6.923], [-3.078, -8.701, -6.926], [-6.158, -4.367, -6.925], [-7.695, -6.528, -5.387], [-6.157, -1.086, -5.378], [-4.619, -6.528, -5.387], [-3.079, -1.084, -5.413], [-4.618, -2.174, -5.387], [-6.157, -5.442, -5.377], [-1.539, -2.174, -5.386], [-3.079, -5.436, -5.413], [-6.157, -4.354, -3.848], [-7.696, -7.619, -3.848], [-3.079, -4.354, -3.848], [-4.618, -7.619, -3.848], [-3.079, 0.0, -3.848], [-4.618, -3.265, -3.848], [0.0, 0.0, -3.848], [-1.539, -3.265, -3.848], [-4.618, -2.177, -2.309], [-6.157, -5.442, -2.309], [-1.539, -2.177, -2.309], [-3.079, -5.442, -2.309], [-4.618, -6.531, -2.309], [-3.079, -1.088, -2.309], [-7.696, -6.531, -2.309], [-6.157, -1.088, -2.309], [-3.079, 0.0, -0.77], [-4.618, -3.265, -0.77], [0.0, 0.0, -0.77], [-1.539, -3.265, -0.77], [-3.079, -4.354, -0.77], [-4.618, -7.619, -0.77], [-6.157, -4.354, -0.77], [-7.696, -7.619, -0.77], [-4.618, -6.531, 0.77], [-3.079, -1.088, 0.77], [-7.696, -6.531, 0.77], [-6.157, -1.088, 0.77], [-1.539, -2.177, 0.77], [-3.079, -5.442, 0.77], [-4.618, -2.177, 0.77], [-6.157, -5.442, 0.77], [-3.079, -4.354, 2.309], [-4.618, -7.619, 2.309], [-6.157, -4.354, 2.309], [-7.696, -7.619, 2.309], [0.0, 0.0, 2.309], [-1.539, -3.265, 2.309], [-3.079, 0.0, 2.309], [-4.618, -3.265, 2.309], [-1.539, -2.177, 3.848], [-3.079, -5.442, 3.848], [-4.618, -2.177, 3.848], [-6.157, -5.442, 3.848], [-7.696, -6.531, 3.848], [-6.157, -1.088, 3.848], [-4.618, -6.531, 3.848], [-3.079, -1.088, 3.848], [-0.001, 0.002, 5.387], [-1.539, -3.263, 5.412], [-3.077, 0.002, 5.388], [-4.618, -3.266, 5.374], [-6.156, -4.352, 5.388], [-7.696, -7.614, 5.41], [-3.079, -4.352, 5.388], [-4.618, -7.62, 5.377], [-4.619, -2.172, 6.921], [-6.154, -1.1, 6.92], [-3.083, -1.098, 6.923], [-4.618, -6.547, 6.929], [-3.087, -5.457, 6.924], [-6.15, -5.457, 6.924], [-7.697, -6.523, 6.984], [-1.54, -2.192, 6.995], [-4.618, -3.228, 8.4], [-9.212, -8.645, 8.407], [-4.616, -7.663, 8.411], [-6.177, -8.644, 8.413], [-3.119, -4.301, 8.412], [-6.114, -4.303, 8.415], [-7.695, -7.544, 8.552], [-1.538, -3.28, 8.566], [-1.542, -1.44, 10.401], [-4.629, -6.517, 10.442], [-4.617, -3.136, 10.702], [-7.707, -4.939, 10.753], [-7.715, -8.397, 10.872], [-5.615, -8.385, 13.606], [-5.644, -4.942, 13.644], [-2.549, -3.116, 13.642], [-5.69, -1.456, 13.703], [-2.595, -6.614, 13.71], [-7.686, -4.888, 16.617], [-4.609, -3.174, 16.604], [-1.538, -1.411, 16.618], [-7.682, -8.387, 16.601], [-4.621, -6.654, 16.615], [-5.657, -4.882, 19.568], [-2.577, -3.166, 19.582], [-5.648, -1.405, 19.568], [-5.662, -8.38, 19.586], [-2.565, -6.647, 19.57]]}, "structure_relaxed_in_r2scan": {"lattice_angstrom": [[-6.157, 0.0, 0.0], [-3.079, -8.707, 0.0], [-2.597, -2.236, 35.411]], "species": ["Er", "Er", "Er", "Er", "Er", "Er", "Er", "Er", "Er", "Er", "C", "C", "Si", "Si", "Si", "Si", "C", "C", "Si", "Si", "C", "C", "C", "C", "Si", "Si", "Si", "C", "Si", "C", "Si", "C", "Si", "C", "Si", "C", "Si", "C", "Si", "C", "Si", "C", "Si", "C", "Si", "C", "Si", "C", "Si", "C", "Si", "C", "Si", "C", "Si", "C", "Si", "C", "Si", "C", "Si", "C", "Si", "C", "Si", "C", "Si", "C", "Si", "C", "Si", "C", "Si", "C", "Si", "C", "Si", "C", "Si", "C", "Si", "C", "Si", "C", "Si", "C", "Si", "C", "Si", "C", "Si", "C", "C", "Si", "C", "C", "Si", "Si", "C", "Si", "C", "Si", "Si", "Si", "C", "C", "Er", "Er", "Er", "Er", "Er", "Er", "Er", "Er", "Er", "Er", "Er", "Er", "Er", "Er", "Er", "Er", "Er", "Er", "Er", "Er"], "cartesian_positions_angstrom": [[-1.979, -4.331, -13.556], [-8.113, -7.886, -13.57], [-5.103, -2.623, -13.522], [-1.976, -0.802, -13.506], [-5.155, -6.072, -13.505], [-3.085, -6.015, -10.812], [-3.04, -2.55, -10.718], [-6.166, -0.624, -10.5], [-6.165, -4.119, -10.405], [-6.147, -7.81, -10.362], [-3.076, -1.072, -8.61], [-3.08, -5.361, -8.542], [-4.662, -2.124, -8.432], [-1.489, -2.126, -8.423], [-4.556, -6.517, -8.416], [-7.76, -6.522, -8.422], [-6.156, -1.05, -8.327], [-6.16, -5.556, -8.531], [-3.079, -0.017, -6.989], [-3.079, -4.352, -6.973], [-4.627, -3.292, -6.942], [-4.613, -7.63, -6.903], [-1.53, -3.293, -6.936], [-7.701, -7.629, -6.903], [-3.077, -8.693, -6.872], [-6.157, -4.403, -6.98], [-7.693, -6.527, -5.381], [-6.158, -1.095, -5.359], [-4.621, -6.527, -5.38], [-3.079, -1.097, -5.42], [-4.624, -2.188, -5.394], [-6.157, -5.44, -5.397], [-1.534, -2.187, -5.392], [-3.079, -5.439, -5.404], [-6.157, -4.354, -3.848], [-7.696, -7.619, -3.848], [-3.079, -4.354, -3.848], [-4.618, -7.619, -3.848], [-3.079, 0.0, -3.848], [-4.618, -3.265, -3.848], [0.0, 0.0, -3.848], [-1.539, -3.265, -3.848], [-4.618, -2.177, -2.309], [-6.157, -5.442, -2.309], [-1.539, -2.177, -2.309], [-3.079, -5.442, -2.309], [-4.618, -6.531, -2.309], [-3.079, -1.088, -2.309], [-7.696, -6.531, -2.309], [-6.157, -1.088, -2.309], [-3.079, 0.0, -0.77], [-4.618, -3.265, -0.77], [0.0, 0.0, -0.77], [-1.539, -3.265, -0.77], [-3.079, -4.354, -0.77], [-4.618, -7.619, -0.77], [-6.157, -4.354, -0.77], [-7.696, -7.619, -0.77], [-4.618, -6.531, 0.77], [-3.079, -1.088, 0.77], [-7.696, -6.531, 0.77], [-6.157, -1.088, 0.77], [-1.539, -2.177, 0.77], [-3.079, -5.442, 0.77], [-4.618, -2.177, 0.77], [-6.157, -5.442, 0.77], [-3.079, -4.354, 2.309], [-4.618, -7.619, 2.309], [-6.157, -4.354, 2.309], [-7.696, -7.619, 2.309], [0.0, 0.0, 2.309], [-1.539, -3.265, 2.309], [-3.079, 0.0, 2.309], [-4.618, -3.265, 2.309], [-1.539, -2.177, 3.848], [-3.079, -5.442, 3.848], [-4.618, -2.177, 3.848], [-6.157, -5.442, 3.848], [-7.696, -6.531, 3.848], [-6.157, -1.088, 3.848], [-4.618, -6.531, 3.848], [-3.079, -1.088, 3.848], [-0.003, 0.003, 5.383], [-1.538, -3.275, 5.422], [-3.075, 0.003, 5.383], [-4.616, -3.273, 5.361], [-6.15, -4.365, 5.396], [-7.696, -7.616, 5.406], [-3.083, -4.366, 5.394], [-4.617, -7.618, 5.4], [-4.617, -2.164, 6.875], [-6.151, -1.1, 6.907], [-3.081, -1.101, 6.906], [-4.616, -6.581, 6.985], [-3.086, -5.472, 6.942], [-6.146, -5.469, 6.948], [-7.694, -6.531, 6.977], [-1.538, -2.196, 6.992], [-4.618, -3.228, 8.332], [-9.169, -8.699, 8.425], [-4.613, -7.736, 8.539], [-6.216, -8.698, 8.423], [-3.126, -4.303, 8.428], [-6.111, -4.301, 8.439], [-7.693, -7.542, 8.546], [-1.54, -3.251, 8.615], [-1.538, -1.284, 10.366], [-4.605, -6.297, 10.416], [-4.595, -2.792, 10.504], [-7.73, -4.73, 10.731], [-7.69, -8.191, 10.821], [-5.604, -8.252, 13.538], [-5.668, -4.799, 13.574], [-2.646, -2.979, 13.541], [-5.736, -1.343, 13.606], [-2.614, -6.506, 13.598], [-7.681, -4.808, 16.302], [-4.631, -3.099, 16.34], [-1.558, -1.314, 16.369], [-7.676, -8.31, 16.266], [-4.645, -6.561, 16.376], [-5.676, -4.818, 19.179], [-2.579, -3.122, 19.101], [-5.653, -1.338, 19.088], [-5.677, -8.328, 19.201], [-2.55, -6.586, 19.093]]}}, {"contact_face": "(10-10)", "contact_strains_percent": [5.2, -3.6], "area_angstrom2": 40.2, "formula": "C35Er20Si35", "electron_barrier_eV": 0.43, "hole_barrier_eV": 1.8, "interface_energy_J_per_m2": 0.81, "rough_electron_barriers_at_the_semiconductors_upper_and_lower_faces_from_the_field_in_its_middle_eV": [0.5, 0.35], "k_mesh": [6, 4, 1], "largest_force_eV_per_angstrom": 0.076, "relaxation_settled": true, "thickest_mixed_layer_angstrom": 1.9, "contact_atoms": 20, "contact_atoms_over_3.6_angstrom_from_the_semiconductors": 10, "structure_from_the_learned_potential": {"lattice_angstrom": [[3.079, 4.354, 0.0], [-6.157, 4.354, 0.0], [1.287, 0.029, 33.382]], "species": ["Er", "Er", "Er", "Er", "Er", "Er", "Si", "C", "C", "Si", "Si", "Si", "C", "C", "Si", "C", "Si", "Si", "C", "Si", "C", "Si", "C", "Si", "C", "Si", "C", "Si", "C", "Si", "C", "Si", "C", "Si", "C", "Si", "C", "Si", "C", "Si", "C", "Si", "C", "Si", "C", "Si", "C", "Si", "C", "Si", "C", "Si", "C", "Si", "C", "Si", "C", "Si", "C", "Si", "C", "Si", "C", "Si", "C", "C", "Si", "C", "Si", "Si", "C", "Si", "C", "C", "Er", "Er", "Er", "C", "Si", "Er", "Er", "Er", "Er", "Er", "Er", "Er", "Er", "Er", "Er", "Er"], "cartesian_positions_angstrom": [[1.072, 4.784, -13.272], [-2.23, 7.139, -13.083], [-0.205, 2.425, -11.119], [-3.514, 4.809, -10.581], [-0.39, 5.74, -10.347], [2.336, 3.987, -9.673], [1.117, 1.808, -8.554], [-0.013, 3.39, -8.607], [-3.181, 3.281, -8.509], [-1.552, 2.312, -8.481], [-1.823, 6.835, -8.248], [-0.011, 4.386, -7.017], [-1.584, 5.46, -6.937], [1.576, 5.41, -6.998], [-3.098, 4.348, -6.969], [-4.618, 5.445, -6.864], [-6.082, 4.306, -6.846], [-1.533, 6.518, -5.37], [-3.074, 3.255, -5.412], [-4.63, 6.548, -5.373], [-3.079, 7.594, -5.341], [-1.525, 2.172, -5.408], [-0.005, 3.292, -5.44], [-3.079, 4.354, -3.848], [-1.539, 5.442, -3.848], [-6.157, 4.354, -3.848], [-4.618, 5.442, -3.848], [0.0, 4.354, -3.848], [-1.539, 1.088, -3.848], [-1.539, 6.531, -2.309], [-3.079, 3.265, -2.309], [-4.618, 6.531, -2.309], [-3.079, 7.619, -2.309], [-1.539, 2.177, -2.309], [0.0, 3.265, -2.309], [-3.079, 4.354, -0.77], [-1.539, 5.442, -0.77], [-6.157, 4.354, -0.77], [-4.618, 5.442, -0.77], [0.0, 4.354, -0.77], [-1.539, 1.088, -0.77], [-1.539, 6.531, 0.77], [-3.079, 3.265, 0.77], [-4.618, 6.531, 0.77], [-3.079, 7.619, 0.77], [-1.539, 2.177, 0.77], [0.0, 3.265, 0.77], [-3.079, 4.354, 2.309], [-1.539, 5.442, 2.309], [-6.157, 4.354, 2.309], [-4.618, 5.442, 2.309], [0.0, 4.354, 2.309], [-1.539, 1.088, 2.309], [-1.539, 6.531, 3.848], [-3.079, 3.265, 3.848], [-4.618, 6.531, 3.848], [-3.079, 7.619, 3.848], [-1.539, 2.177, 3.848], [0.0, 3.265, 3.848], [-3.08, 4.341, 5.423], [-1.515, 5.406, 5.373], [-6.161, 4.395, 5.341], [-4.606, 5.43, 5.395], [-0.002, 4.309, 5.425], [-1.576, 1.085, 5.44], [-3.059, 7.602, 6.7], [-1.584, 6.545, 6.85], [-0.02, 3.188, 6.882], [1.588, 2.253, 6.887], [-1.538, 2.128, 7.054], [-3.065, 3.318, 7.114], [-2.664, 4.969, 8.462], [-4.245, 6.009, 8.693], [-1.518, 1.232, 8.807], [-5.809, 4.142, 8.734], [0.11, 3.36, 9.154], [-0.279, 6.686, 9.772], [-1.904, 4.51, 10.095], [-1.166, 1.011, 10.708], [-3.754, 5.803, 11.014], [-0.945, 3.881, 12.2], [-3.683, 2.57, 13.942], [-0.668, 0.424, 13.414], [-3.752, 5.871, 14.221], [-2.128, 4.733, 16.348], [0.434, 2.918, 15.973], [-5.443, 3.81, 16.724], [-2.372, 1.637, 17.281], [-3.921, 5.997, 18.973], [-0.774, 3.779, 19.479]]}, "structure_relaxed_in_r2scan": {"lattice_angstrom": [[3.079, 4.354, 0.0], [-6.157, 4.354, 0.0], [1.353, 0.026, 32.593]], "species": ["Er", "Er", "Er", "Er", "Er", "Er", "Si", "C", "C", "Si", "Si", "Si", "C", "C", "Si", "C", "Si", "Si", "C", "Si", "C", "Si", "C", "Si", "C", "Si", "C", "Si", "C", "Si", "C", "Si", "C", "Si", "C", "Si", "C", "Si", "C", "Si", "C", "Si", "C", "Si", "C", "Si", "C", "Si", "C", "Si", "C", "Si", "C", "Si", "C", "Si", "C", "Si", "C", "Si", "C", "Si", "C", "Si", "C", "C", "Si", "C", "Si", "Si", "C", "Si", "C", "C", "Er", "Er", "Er", "C", "Si", "Er", "Er", "Er", "Er", "Er", "Er", "Er", "Er", "Er", "Er", "Er"], "cartesian_positions_angstrom": [[1.186, 4.664, -13.14], [-2.086, 7.002, -12.973], [-0.264, 2.433, -10.99], [-3.565, 4.789, -10.596], [-0.343, 5.692, -10.247], [2.361, 3.943, -9.768], [1.146, 1.803, -8.571], [0.004, 3.39, -8.613], [-3.183, 3.257, -8.524], [-1.542, 2.287, -8.453], [-1.859, 6.859, -8.26], [-0.006, 4.391, -7.014], [-1.59, 5.466, -6.954], [1.574, 5.427, -6.956], [-3.098, 4.34, -6.981], [-4.619, 5.447, -6.868], [-6.088, 4.321, -6.861], [-1.54, 6.517, -5.378], [-3.08, 3.256, -5.408], [-4.628, 6.551, -5.379], [-3.082, 7.599, -5.346], [-1.528, 2.177, -5.397], [-0.007, 3.294, -5.428], [-3.079, 4.354, -3.848], [-1.539, 5.442, -3.848], [-6.157, 4.354, -3.848], [-4.618, 5.442, -3.848], [0.0, 4.354, -3.848], [-1.539, 1.088, -3.848], [-1.539, 6.531, -2.309], [-3.079, 3.265, -2.309], [-4.618, 6.531, -2.309], [-3.079, 7.619, -2.309], [-1.539, 2.177, -2.309], [0.0, 3.265, -2.309], [-3.079, 4.354, -0.77], [-1.539, 5.442, -0.77], [-6.157, 4.354, -0.77], [-4.618, 5.442, -0.77], [0.0, 4.354, -0.77], [-1.539, 1.088, -0.77], [-1.539, 6.531, 0.77], [-3.079, 3.265, 0.77], [-4.618, 6.531, 0.77], [-3.079, 7.619, 0.77], [-1.539, 2.177, 0.77], [0.0, 3.265, 0.77], [-3.079, 4.354, 2.309], [-1.539, 5.442, 2.309], [-6.157, 4.354, 2.309], [-4.618, 5.442, 2.309], [0.0, 4.354, 2.309], [-1.539, 1.088, 2.309], [-1.539, 6.531, 3.848], [-3.079, 3.265, 3.848], [-4.618, 6.531, 3.848], [-3.079, 7.619, 3.848], [-1.539, 2.177, 3.848], [0.0, 3.265, 3.848], [-3.084, 4.348, 5.411], [-1.52, 5.419, 5.373], [-6.166, 4.393, 5.357], [-4.608, 5.432, 5.395], [-0.003, 4.315, 5.426], [-1.579, 1.09, 5.434], [-3.074, 7.634, 6.759], [-1.603, 6.575, 6.84], [-0.027, 3.198, 6.891], [1.573, 2.248, 6.89], [-1.539, 2.138, 7.04], [-3.069, 3.327, 7.1], [-2.683, 4.938, 8.406], [-4.285, 5.94, 8.679], [-1.56, 1.234, 8.786], [-5.928, 4.166, 8.811], [0.092, 3.332, 9.155], [-0.361, 6.681, 9.602], [-1.906, 4.483, 10.027], [-1.316, 1.081, 10.728], [-3.749, 5.705, 10.958], [-0.933, 3.893, 12.131], [-3.702, 2.603, 13.62], [-0.655, 0.427, 13.352], [-3.612, 5.803, 14.084], [-1.87, 4.552, 15.88], [0.649, 2.768, 15.812], [-5.222, 3.657, 16.408], [-2.214, 1.532, 16.699], [-3.664, 5.807, 18.585], [-0.654, 3.699, 18.899]]}}], "notes_on_the_results": {"notes": ["in 1 of its 2 cells the two crystals have mixed, so the interface isn't abrupt: the barrier there is that of the mixed layer found, and not of the contact's own crystal and face, and the interface energy includes the heat of that reaction, as far as this thin cell and short search let it go", "the learned potential has this contact's own cell up to 4% from r²SCAN's, so its choice of cells, and the strain energy that the interface energy rests on, are less sure"]}, "run_times": ["structure search with the learned potential PET-MAD, 2 runs (90 to 126 atoms): 325 to 635 s each on 16 vCPUs (AMD EPYC, Intel Xeon).", "r²SCAN relaxation in our DFT code, 2 runs (90 to 126 atoms): 108 to 137 s each on 16 vCPUs (AMD EPYC).", "r²SCAN single point in our DFT code (126 atoms): 501 s on 16 vCPUs (AMD EPYC).", "r²SCAN single point in our DFT code (90 atoms): 104 s on 16 vCPUs (AMD EPYC)."]}